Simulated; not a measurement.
{"formula": "Y4GaTeS2", "space_group": "P2/m", "property": "electric field gradients and quadrupole couplings", "method": {"name": "r²SCAN", "program": "dft", "known_error": "In our tests on 74 crystals, 83 quadrupole couplings of various elements lay typically 10% from the measured ones, and within 25% four times in five, though small ones can be far off."}, "notes": ["The gradients are for atoms at rest. Vzz is the tensor's principal value of largest size. A coupling is the size of eQVzz/h, for the isotope's tabulated quadrupole moment Q (Stone, IAEA, INDC(NDS)-0833, 2021). A site's number counts its element's sites in the structure's order.", "Spin–orbit coupling is left out, which can move the gradients at and beside Te. In our tests it moved some heavy elements' by next to nothing, and Bi's in Bi₂Se₃ by over half.", "At Y1, Y2, Te, S1 and S2, a coarser mesh of k-points may change the gradient by up to a quarter, or by 0.04 × 10²¹ V/m² where it is small."], "caution": "Some of these results are doubtful; see the notes after them.", "structure": {"cell": {"a": 7.13, "b": 3.993, "c": 7.238, "beta": 108.66}, "sites": [["Y", "2m", 0.2688, 0, 0.7784], ["Y", "2n", 0.2601, 0.5, 0.2437], ["Ga", "1a", 0, 0, 0], ["Te", "1f", 0, 0.5, 0.5], ["S", "1e", 0.5, 0.5, 0], ["S", "1g", 0.5, 0, 0.5]], "relaxed_in": "r²SCAN", "starting_structure": "a calculated one from the Alexandria database"}, "values": {"sites": {"Y1": {"Vzz_1e21_V_per_m2": -1.71, "asymmetry": 0.64}, "Y2": {"Vzz_1e21_V_per_m2": 3.28, "asymmetry": 0.22}, "Ga": {"Vzz_1e21_V_per_m2": 7.47, "asymmetry": 0.07, "Vzz_axis": "along b", "isotope": "69Ga", "quadrupole_coupling_size_MHz": 30.9, "highest_NQR_line_MHz": 15.5}, "Te": {"Vzz_1e21_V_per_m2": 6.53, "asymmetry": 0.05}, "S1": {"Vzz_1e21_V_per_m2": 1.44, "asymmetry": 0.93, "isotope": "33S", "quadrupole_coupling_size_MHz": 2.42, "highest_NQR_line_MHz": 1.37}, "S2": {"Vzz_1e21_V_per_m2": -2.18, "asymmetry": 0.74, "isotope": "33S", "quadrupole_coupling_size_MHz": 3.67, "highest_NQR_line_MHz": 2.0}}}, "ground_state": {"method": "r²SCAN", "program": "dft", "energy_above_hull_meV_per_atom": 74, "magnetic_order": "none"}, "notes_on_the_results": {"notes": ["By Löwdin's projections, Ga's p orbital along the axis of Vzz holds 0.78 electrons, and the two across it 0.96 each on average. These counts move charge from anions to cations, so they compare only between sites with like neighbours, and to about 0.03 electron. In our tests an imbalance of under 0.2 electron followed the gradient poorly.", "Where the asymmetry is near 1, Vzz's sign and axis say little."]}, "run_times": {"this_property": ["r²SCAN single point with electric field gradients, 2 runs (8 atoms): 22 s (960 k-points) and 23 s (2,112 k-points) on 16 vCPUs (AMD EPYC).", "r²SCAN single point (8 atoms, 432 k-points): 12 s on 16 vCPUs (AMD EPYC).", "Together these used 15 vCPU-minutes."]}}